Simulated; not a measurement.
{"formula": "CaRh3SnGe", "space_group": "P-6m2", "property": "orbital make-up of the electronic states", "method": {"name": "r²SCAN, with Löwdin's projections of the states", "program": "our DFT code", "known_error": "In our tests on 61 crystals, our DFT code and VASP agreed within 0.05 eV on a centre and 1 point on a share nine times in ten, but another choice of orbitals often changes a share by 10 to 60% of itself, and typically moves a centre by 0.1 eV, or by 0.3 for an early metal's d and 0.7 for a metal's p."}, "notes": ["Our DFT code projects the states on free atoms' orbitals, made orthogonal by Löwdin's method, and our own script averages over energy, so counts and shares are approximate.", "A shell's centre is the mean energy of the middle 80% of its filled states, over all its element's atoms, and its marks are the means around their 10% and 90% points. Its count includes its share of the bonds, so a formally empty shell has one too.", "Energies are from the Fermi level, and states are counted down to −12 eV, or −17 for Sn 5s, Sn 5p, Ge 4s and Ge 4p. A shell may have gaps between its marks, so its centre is a mean and needn't be a level. Weight in a distant band can pull a mark far out, and the centre too.", "Densities of states are of both spins, and are converged to about 5%, except beside narrow peaks and in dips. Those at the Fermi level are averaged over about 0.1 eV, so beside a steep edge they take in its tail.", "The rest of the states lies in shells that aren't named, such as most elements' outer s, or in no orbital, as between the atoms. Most metals' empty p shells aren't projected on, so their neighbours' counts and shares take in part of that weight.", "The empty d shell of Ca is projected on for the shares, and not for the counts.", "The d shell of Ca is wide enough to take in part of the neighbours' states, so its weight at the Fermi level can be too high.", "These states are calculated without spin–orbit coupling, which would split Sn 5p."], "values": {"filled_shells": {"Rh 4d": {"electrons_per_atom": 8.5, "centre_eV": -2.34, "lower_mark_eV": -4.5, "upper_mark_eV": -0.9}, "Sn 5s": {"electrons_per_atom": 1.4, "centre_eV": -8.17, "lower_mark_eV": -9.7, "upper_mark_eV": -3.8}, "Sn 5p": {"electrons_per_atom": 2.7, "centre_eV": -3.53, "lower_mark_eV": -5.9, "upper_mark_eV": -0.9}, "Ge 4s": {"electrons_per_atom": 1.4, "centre_eV": -9.41, "lower_mark_eV": -10.5, "upper_mark_eV": -4.7}, "Ge 4p": {"electrons_per_atom": 2.8, "centre_eV": -3.85, "lower_mark_eV": -5.9, "upper_mark_eV": -1.0}}, "states_at_the_fermi_level_per_eV_per_atom": 0.39, "mean_states_per_eV_per_atom_in_ranges_from_the_fermi_level": {"−1.5 to 0 eV": 1.07, "−0.3 to 0 eV": 0.35, "0 to 0.3 eV": 0.41, "0 to 1.5 eV": 0.4}, "shares_at_the_fermi_level_percent": {"Rh 4d": 58, "Ge 4p": 12, "Sn 5p": 12, "Ca 3d": 5, "Ge 4s": 2, "Sn 5s": 1, "the rest": 9}, "states_at_the_fermi_level_per_eV_per_atom_of_its_element": {"Ca 3d": 0.12, "Rh 4d": 0.46, "Sn 5s": 0.033, "Sn 5p": 0.29, "Ge 4s": 0.038, "Ge 4p": 0.29}}, "structure": {"cell": {"a": 5.753, "c": 3.863}, "sites": [["Ca", "1a", 0, 0, 0], ["Rh", "3k", 0.5073, 0.4927, 0.5], ["Sn", "1c", "1/3", "2/3", 0], ["Ge", "1e", "2/3", "1/3", 0]], "relaxed_in": "r²SCAN", "starting_structure": "a calculated one from the Open Quantum Materials Database"}, "ground_state": {"method": "r²SCAN", "program": "our DFT code", "energy_above_hull_meV_per_atom": 44, "magnetic_order": "none"}, "notes_on_the_results": {"notes": ["Within 1.5 eV of the Fermi level the density of states, per eV and atom and averaged over about 0.1 eV, is highest (1.84) at −1.35 eV. It stays above half of that from −1.93 to −0.68 eV, which reaches beyond those 1.5 eV. Within 1.5 eV of the Fermi level it is lowest (0.17) at +0.60 eV."]}, "run_times": {"this_property": ["Our DFT code, r²SCAN single point with density of states, 2 runs (6 atoms, 441 k-points, 2,873-point k-mesh for the density of states): 38 to 39 s each on 4 vCPUs (AMD EPYC).", "Of these, the runs added for the analysis of the shells (methods run: r²SCAN) used 2.6 vCPU-minutes.", "Of these, the runs added for the analysis of the Fermi level (methods run: r²SCAN) used 2.5 vCPU-minutes.", "A calculation may also rest on runs that weren't added for it."]}}